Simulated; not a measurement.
{"material": "amorphous Hf₆₇Al₂₃Mg₁₀ oxide", "family": "amorphous high-κ oxides", "design": {"base": "Hf", "second": "Al", "second_percent": 23, "third": "Mg", "third_percent": 10, "fourth": null, "fourth_percent": 0, "nitrogen": 0}, "nominal_atomic_percent": {"Al": 8.26, "Hf": 24.06, "Mg": 3.59, "O": 64.09}, "method": "One cell of this glass, which learned potentials quenched from the melt and DFT then relaxed. One cell's values scatter about the glass's. Springs kept the hot anions from pairing. So fast a quench leaves more disorder than a real glass has, and the composition may really crystallise or unmix. VASP then calculated the cells in r²SCAN+rVV10 at one k-point, without spin. A cell counts as relaxed if no force is over 0.15 eV/Å. A learned potential proposes how the ions follow a strain or a field, and directions in which it slides are pinned. That can leave one cell's modulus a fifth too high. The moduli are Voigt's averages, an upper bound. Neighbours are counted within 1.32 times the cation's usual distance to its three nearest anions, and their means are over the cations. The mean bond length averages each kind of bond's median. The formation energy is from the elements' crystals and molecules, whose runs had their own cutoff and k-meshes, with no correction. The electrons' responses are plain r²SCAN's. The spectrum is of independent electrons on a finer mesh, with the empty bands raised by HSE06's shift. Tauc's line is fitted where α is 30,000 to 200,000 per cm, and no gap is given where it ends well below the cells' lowest transitions. The index is at 633 nm, from ε∞ in a finite field, with that spectrum's dispersion.", "check_against_measurements": {"summary": "Against measurements on dense films and bulk glasses of oxides and oxynitrides, this method's mean error, and its root-mean-square error in a change, were: density 1% low and 5% (45 cases); Young's modulus 18% low and 21% (29 cases); index 1% high and 3% (34 cases); dielectric constant κ 3% low and 37% (76 cases); Tauc gap 13% low and 23% (31 cases, and 1 with no value). Over amorphous materials of all sorts, they were 1% high and 2% for 50 bond lengths, and 1% high and 13% for 53 coordination numbers. No formation energy or thermal conductivity was compared.", "properties": {"density": {"bar": "met", "least_change_taken_as_resolved": "12%"}, "Young's modulus": {"bar": "missed, with an error in a change of 21% (23% among films), against a bar of 11% and 64% for predicting no change", "least_change_taken_as_resolved": "26%"}, "refractive index": {"bar": "missed, with an error in a change of 4.1% among films, against a bar of 3.5% and 19% for predicting no change", "least_change_taken_as_resolved": "7%"}, "dielectric constant κ": {"bar": "missed, with an error in a change of 37% (45% among films), against a bar of 15% and 90% for predicting no change", "least_change_taken_as_resolved": "57%"}, "Tauc gap": {"bar": "missed, with an error in a change of 23%, against a bar of 9% and 39% for predicting no change", "least_change_taken_as_resolved": "26%"}, "mean bond length": {"bar": "missed, with an error in a change of 2.7% among films, against a bar of 2% and 22% for predicting no change", "least_change_taken_as_resolved": "4%"}, "mean coordination number": {"bar": "missed, with an error in a change of 13% (15% among films), against a bar of 10% and 69% for predicting no change", "least_change_taken_as_resolved": "17%"}}}, "atoms_in_the_cell": {"Al": 8, "Hf": 24, "Mg": 4, "O": 64}, "density_g_per_cm3": 8.09, "youngs_modulus_gpa": 149.062, "mean_coordination": 5.944, "mean_bond_length_angstrom": 2.055, "formation_energy_ev_per_atom": -3.569, "static_dielectric_constant": 19.017, "refractive_index": 2.007, "tauc_gap_ev": 5.668, "bulk_modulus_gpa": 130.352, "shear_modulus_gpa": 56.92, "electronic_dielectric_constant": 3.923, "hse06_gap_between_levels_at_gamma_ev": 5.381, "failures": [], "structure_from_the_learned_potential": {"cubic_cell_side_angstrom": 10.523, "positions_angstrom": {"Al": [[9.567, 0.997, 2.839], [7.278, 7.541, 3.337], [4.888, 8.084, 4.69], [7.196, 0.226, 4.092], [2.169, 5.34, 8.894], [7.26, 4.372, 6.856], [0.203, 2.996, 4.79], [5.276, 5.394, 5.292]], "Hf": [[4.846, 0.191, 6.496], [2.756, 5.376, 3.919], [3.858, 3.282, 1.626], [6.564, 8.406, 10.185], [9.68, 8.849, 8.425], [5.118, 5.556, 8.972], [0.406, 3.154, 1.249], [1.322, 0.543, 7.245], [1.235, 6.306, 1.473], [8.586, 6.197, 0.754], [3.093, 1.184, 9.794], [0.357, 9.476, 1.11], [6.396, 1.057, 1.226], [10.117, 5.982, 5.144], [5.269, 6.176, 1.635], [2.484, 3.401, 6.726], [3.774, 8.953, 1.808], [9.852, 4.126, 8.444], [2.369, 0.605, 3.95], [7.008, 7.5, 6.957], [2.632, 8.575, 9.165], [6.294, 1.889, 8.875], [9.609, 9.064, 4.831], [7.753, 3.876, 3.287]], "Mg": [[5.053, 2.724, 4.344], [8.61, 1.286, 6.65], [2.219, 8.438, 5.692], [9.445, 1.097, 9.953]], "O": [[3.095, 1.399, 5.891], [8.981, 7.144, 4.05], [3.168, 6.766, 2.301], [2.298, 2.381, 0.673], [5.871, 5.667, 6.973], [5.373, 7.848, 2.984], [10.12, 7.498, 1.121], [9.342, 4.069, 4.626], [3.497, 4.306, 8.25], [8.498, 5.771, 6.658], [4.775, 7.763, 0.452], [8.056, 7.795, 8.891], [6.389, 10.337, 10.061], [5.662, 7.592, 8.509], [0.667, 1.844, 3.55], [7.683, 1.937, 10.292], [4.852, 2.11, 0.152], [0.992, 10.147, 5.342], [1.322, 5.103, 10.376], [9.422, 9.669, 10.22], [0.991, 6.372, 3.588], [10.425, 1.034, 1.191], [6.603, 3.993, 5.117], [9.943, 4.976, 1.649], [7.268, 5.649, 2.489], [1.037, 4.832, 7.605], [1.93, 8.153, 0.609], [3.67, 9.895, 10.392], [2.12, 10.136, 2.227], [9.01, 5.417, 9.526], [4.321, 4.863, 0.387], [5.787, 0.957, 4.84], [3.279, 6.682, 8.874], [0.83, 7.872, 8.574], [2.039, 4.292, 2.265], [4.483, 1.124, 8.265], [8.584, 8.813, 6.616], [7.824, 0.534, 2.47], [10.307, 2.87, 9.865], [2.929, 9.518, 7.278], [6.174, 2.789, 2.522], [2.084, 2.103, 8.266], [3.566, 9.374, 4.427], [4.641, 4.807, 3.144], [3.756, 6.739, 5.169], [5.111, 10.383, 2.117], [6.24, 3.817, 8.377], [1.371, 4.337, 5.095], [7.472, 7.889, 1.454], [10.082, 9.713, 2.956], [9.116, 2.738, 2.414], [3.521, 2.104, 3.263], [0.378, 7.686, 5.82], [6.379, 6.811, 4.886], [6.556, 5.972, 10.467], [9.871, 0.323, 7.82], [8.486, 3.13, 7.336], [1.456, 10.406, 9.32], [8.819, 0.761, 4.766], [5.571, 8.858, 6.179], [0.524, 2.291, 6.349], [7.533, 9.074, 4.197], [6.764, 0.831, 7.256], [3.954, 4.123, 5.447]]}}, "structure_relaxed_by_dft": {"cubic_cell_side_angstrom": 10.488, "positions_angstrom": {"Al": [[9.558, 1.003, 2.817], [7.262, 7.509, 3.325], [4.88, 8.058, 4.681], [7.166, 0.231, 4.062], [2.137, 5.302, 8.876], [7.202, 4.335, 6.835], [0.179, 2.973, 4.787], [5.249, 5.377, 5.258]], "Hf": [[4.813, 0.183, 6.469], [2.742, 5.349, 3.911], [3.852, 3.273, 1.624], [6.527, 8.397, 10.146], [9.637, 8.794, 8.394], [5.085, 5.533, 8.949], [0.408, 3.181, 1.187], [1.308, 0.527, 7.241], [1.235, 6.303, 1.48], [8.562, 6.2, 0.746], [3.099, 1.195, 9.766], [0.378, 9.471, 1.067], [6.39, 1.074, 1.211], [10.108, 5.947, 5.135], [5.258, 6.161, 1.632], [2.466, 3.38, 6.71], [3.77, 8.924, 1.814], [9.773, 4.123, 8.355], [2.354, 0.61, 3.945], [6.976, 7.47, 6.939], [2.668, 8.536, 9.154], [6.299, 1.864, 8.819], [9.58, 9.024, 4.793], [7.731, 3.863, 3.268]], "Mg": [[5.042, 2.722, 4.329], [8.574, 1.234, 6.624], [2.219, 8.395, 5.692], [9.423, 1.1, 9.894]], "O": [[3.062, 1.393, 5.875], [8.953, 7.108, 4.039], [3.161, 6.747, 2.305], [2.294, 2.386, 0.672], [5.844, 5.648, 6.945], [5.351, 7.82, 2.974], [10.095, 7.499, 1.094], [9.289, 4.048, 4.63], [3.466, 4.271, 8.238], [8.484, 5.698, 6.675], [4.742, 7.733, 0.435], [8.01, 7.751, 8.87], [6.376, 10.333, 9.983], [5.611, 7.575, 8.477], [0.668, 1.819, 3.563], [7.671, 1.95, 10.261], [4.844, 2.111, 0.154], [0.991, 10.1, 5.34], [1.323, 5.059, 10.373], [9.373, 9.641, 10.177], [0.994, 6.376, 3.587], [10.409, 1.053, 1.164], [6.578, 3.97, 5.097], [9.911, 4.99, 1.659], [7.248, 5.635, 2.481], [1.018, 4.826, 7.572], [1.949, 8.126, 0.609], [3.688, 9.875, 10.362], [2.132, 10.115, 2.214], [8.999, 5.399, 9.499], [4.303, 4.851, 0.395], [5.757, 0.954, 4.812], [3.247, 6.636, 8.841], [0.846, 7.864, 8.559], [2.034, 4.287, 2.269], [4.468, 1.154, 8.218], [8.552, 8.773, 6.589], [7.819, 0.553, 2.454], [10.268, 2.876, 9.778], [2.936, 9.492, 7.267], [6.144, 2.791, 2.499], [2.069, 2.082, 8.247], [3.566, 9.351, 4.43], [4.644, 4.804, 3.16], [3.746, 6.72, 5.16], [5.134, 10.337, 2.111], [6.191, 3.812, 8.361], [1.343, 4.322, 5.079], [7.43, 7.876, 1.45], [10.073, 9.69, 2.928], [9.11, 2.748, 2.396], [3.511, 2.104, 3.261], [0.376, 7.653, 5.821], [6.365, 6.788, 4.87], [6.535, 5.96, 10.429], [9.835, 0.307, 7.81], [8.384, 3.056, 7.332], [1.462, 10.366, 9.334], [8.798, 0.752, 4.742], [5.561, 8.824, 6.162], [0.498, 2.287, 6.356], [7.508, 9.047, 4.17], [6.737, 0.78, 7.211], [3.93, 4.103, 5.439]]}}, "run_times": ["melt and quench on the learned potential PET-MAD-S 1.6, 3 runs (97 to 100 atoms): 5,415 to 5,777 s each on 4 vCPUs (Intel Xeon).", "r²SCAN+rVV10 relaxation in VASP, 6 runs (97 to 100 atoms): 268 to 556 s each on 16 vCPUs (AMD EPYC, Intel Xeon).", "r²SCAN response to a field in VASP, 4 runs (98 to 100 atoms): 794 to 1,299 s each on 16 vCPUs (AMD EPYC, Intel Xeon).", "r²SCAN+rVV10 force constants in VASP, 4 runs (98 to 100 atoms): 288 to 723 s each on 16 vCPUs (AMD EPYC).", "r²SCAN+rVV10 elastic constants in VASP, 6 runs (97 to 100 atoms): 693 to 1,341 s each on 16 vCPUs (AMD EPYC, Intel Xeon).", "HSE06 levels in VASP, 4 runs (98 to 100 atoms): 155 to 241 s each on 16 vCPUs (AMD EPYC).", "r²SCAN optical spectrum in VASP, 4 runs (98 to 100 atoms): 534 to 723 s each on 16 vCPUs (AMD EPYC, Intel Xeon).", "melt and quench on the learned potential PET-MAD-S 1.6 (with VASP's single points, to correct its pressure), 3 runs (98 to 100 atoms): 6,756 to 7,122 s each on 4 vCPUs (AMD EPYC, Intel Xeon)."]}